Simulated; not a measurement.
{"formula": "Ti5Pt6Cu", "space_group": "Immm", "property": "electric field gradients and quadrupole couplings", "method": {"name": "r²SCAN", "program": "dft", "known_error": "These runs use the DFT code's usual PAW data, as the ground state did."}, "notes": ["The gradients are for atoms at rest. Vzz is the tensor's principal value of largest size. A coupling is the size of eQVzz/h, for the isotope's tabulated quadrupole moment Q (Stone, IAEA, INDC(NDS)-0833, 2021). A site's number counts its element's sites in the structure's order.", "Spin–orbit coupling is left out, which can move the gradients at and beside Pt. In our tests it moved some heavy elements' by next to nothing, and Bi's in Bi₂Se₃ by over half.", "The gradients are those of the magnetic state, whose order, uneven filling of the orbitals or slight distortion can give a site a gradient or an asymmetry that the structure's symmetry forbids. Where it makes a site's atoms differ, the largest is given. An NQR line leaves out the hyperfine field of that order, which would split it.", "The remaining notes are on the crystal's structure and ground state.", "r²SCAN can give a metal moments that are too large, or that the real one lacks, and can choose the wrong order."], "caution": "Some of these results are doubtful; see the notes after them.", "structure": {"cell": {"a": 3.965, "b": 7.603, "c": 11.951}, "sites": [["Ti", "2a", 0, 0, 0], ["Ti", "4i", 0, 0, 0.3355], ["Ti", "4j", 0.5, 0, 0.1634], ["Pt", "4h", 0, 0.2444, 0.5], ["Pt", "8l", 0, 0.2518, 0.1673], ["Cu", "2d", 0.5, 0, 0.5]], "relaxed_in": "r²SCAN", "starting_structure": "a calculated one from the Alexandria database"}, "values": {"sites": {"Ti1": {"Vzz_1e21_V_per_m2": -0.49, "asymmetry": 0.28, "isotope": "49Ti", "quadrupole_coupling_size_MHz": 2.93, "highest_NQR_line_MHz": 0.622}, "Ti2": {"Vzz_1e21_V_per_m2": 0.23, "asymmetry": 0.66, "isotope": "49Ti", "quadrupole_coupling_size_MHz": 1.35, "highest_NQR_line_MHz": 0.276}, "Ti3": {"Vzz_1e21_V_per_m2": 0.66, "asymmetry": 0.11, "isotope": "49Ti", "quadrupole_coupling_size_MHz": 3.91, "highest_NQR_line_MHz": 0.837}, "Pt1": {"Vzz_1e21_V_per_m2": -0.89, "asymmetry": 0.86, "Vzz_axis": "along a"}, "Pt2": {"Vzz_1e21_V_per_m2": -1.28, "asymmetry": 0.05, "Vzz_axis": "at 53° to its shortest bond (to Ti)"}, "Cu": {"Vzz_1e21_V_per_m2": 0.55, "asymmetry": 0.28, "isotope": "63Cu", "quadrupole_coupling_size_MHz": 2.95, "highest_NQR_line_MHz": 1.49}}}, "ground_state": {"method": "r²SCAN", "program": "dft", "energy_above_hull_meV_per_atom": 41, "magnetic_order": "antiferromagnetic"}, "notes_on_the_results": {"notes": ["At Pt1, a coarser mesh of k-points changes the gradient by 17%.", "At Pt2, a coarser mesh of k-points changes the gradient by 13%.", "By Löwdin's projections in the DFT code, Pt1's d orbitals hold 8.95 electrons, and dxy + dx²−y² − (dxz + dyz)/2 − dz² is −0.01, with z along the axis of Vzz; Pt2's d orbitals hold 8.93 electrons, and dxy + dx²−y² − (dxz + dyz)/2 − dz² is 0.00, with z along the axis of Vzz. These counts move charge from anions to cations, so they compare only between sites with like neighbours, and to about 0.03 electron. A positive imbalance makes Vzz more positive, but uneven p orbitals, which aren't counted, often outweigh it.", "The gradient at Pt1 and Pt2 is what is left of large parts that cancel.", "At Ti1, Ti2, Ti3 and Cu, a coarser mesh of k-points may change the gradient by up to a quarter, or by 0.04 × 10²¹ V/m² where it is small.", "We haven't compared a gradient at Pt1 and Pt2 with measurement, so the known error doesn't cover it.", "Where the asymmetry is near 1, Vzz's sign and axis say little."]}, "run_times": {"this_property": ["r²SCAN single point with electric field gradients (24 atoms, 528 k-points, spin-polarised): 1.9 min on 16 vCPUs (Intel Xeon).", "r²SCAN single point with electric field gradients on a coarser k-mesh as a check (24 atoms, 270 k-points, spin-polarised): 94 s on 16 vCPUs (Intel Xeon).", "r²SCAN single point (24 atoms, 270 k-points, spin-polarised): 89 s on 16 vCPUs (AMD EPYC).", "Together these used 78 vCPU-minutes."]}}